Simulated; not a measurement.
{"formula": "CrRhGeO6", "space_group": "P4_2nm", "property": "plasma frequency and Fermi velocity", "method": {"name": "r²SCAN+U (U = 1 eV on Cr)", "program": "The DFT code and BoltzTraP2 26.3.1", "known_error": "In our tests on 28 metals, its plasma frequencies missed the measured ones by 13% in the median and were mostly too high, most of all in the magnets Fe and FeSn, at 1.7 and 2.6 times the measured."}, "notes": ["BoltzTraP2 interpolated the bands from 726 irreducible k-points. The sums over the Fermi surface are at 300 K, without spin–orbit coupling. The plasma frequency is Drude's, unscreened. All electrons are taken to have one mean free path λ, which isn't calculated. Correlations that make electrons heavier are left out.", "These figures depend on the U, and this method can leave a real Mott insulator metallic.", "These are the figures of the magnetic order that is given, and can change much with that order.", "The remaining notes are on the crystal's structure and ground state.", "r²SCAN+U can choose the wrong magnetic order, or give one to a crystal that really has none."], "caution": "Some of these results are doubtful; see the notes after them.", "values": {"plasma_frequency_eV": 0.53, "rms_fermi_velocity_1e5_m_per_s": 1.41, "resistivity_times_mean_free_path_1e-16_ohm_m2": 276, "lowest_plasma_frequency_eV": 0.23, "highest_plasma_frequency_eV": 0.63, "resistivity_times_mean_free_path_along_best_axis_1e-16_ohm_m2": 202, "resistivity_times_mean_free_path_along_worst_axis_1e-16_ohm_m2": null, "spin_polarisation_of_current_percent": 100}, "structure": {"cell": {"a": 4.442, "c": 8.922}, "sites": [["Cr", "2a", 0, 0, 0], ["Rh", "2a", 0, 0, 0.334], ["Ge", "2a", 0, 0, 0.6676], ["O", "4c", 0.1909, 0.1909, 0.8315], ["O", "4c", 0.1959, 0.1959, 0.5052], ["O", "4c", 0.2003, 0.2003, 0.1627]], "relaxed_in": "r²SCAN+U (U = 1 eV on Cr)", "starting_structure": "a calculated one from the Alexandria database"}, "ground_state": {"method": "r²SCAN+U", "program": "dft", "energy_above_hull_meV_per_atom": 31, "magnetic_order": "ferrimagnetic"}, "notes_on_the_results": {"notes": ["The plasma frequency is 0.63 eV in the ab plane and 0.23 along c, with a root mean square of 0.53.", "The resistivity times λ is 202 × 10⁻¹⁶ Ω m² in the ab plane and 1000 along c, with a harmonic mean of 276. A product of over 999 isn't given as a value, since it is only rough, and the k-mesh's noise can make it far too low.", "The mean plasma frequency is 0.53 eV for the majority spin and 0.00 eV for the minority spin, which add in squares. In these sums the two spins have 0.05 and 0.00 states per eV and atom. With one relaxation time, the current's spin polarisation is 100%, in favour of the majority spin.", "In this method it has few carriers, whose number rests on a slight overlap of the bands, so these figures are only rough.", "The remaining notes are on the crystal's structure and ground state.", "The crystal comes out as a metal with its U, which suits insulators: a U favours moments, and an order of charges or orbitals that would open a gap can be missed.", "The ground state leaves out spin–orbit coupling, which is strong on Rh, and can change or remove the moments, and with them the order and any gap."]}, "run_times": {"this_property": ["r²SCAN+U single point with band energies, 8 runs (18 atoms, 486 k-points, spin-polarised): from 29 s (bands at 56 k-points) to 75 s (bands at 320 k-points) on 16 vCPUs (AMD EPYC), summing to 7.8 min.", "BoltzTraP2, band interpolation and Boltzmann transport, 4 runs (18 atoms, 7 bands): from 3 s (56 irreducible k-points) to 11 s (726 irreducible k-points) on 4 vCPUs, summing to 22 s.", "Together these used 2.1 vCPU-hours."]}}